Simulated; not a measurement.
{"formula": "InAs", "space_group": "F-43m", "property": "vacancy", "of": {"defect": "As vacancy", "charge": 0}, "method": {"name": "r²SCAN+rVV10 supercell, relaxed in a fixed cell", "program": "dft", "known_error": "In 25 pure metals the vacancy's energy was 0.3 eV from the measured one on average and up to 1.1 eV off, and five vacancies other than O's in compounds with a gap were 0.2 to 1.1 eV too low; no alloy or metallic compound was checked, and of magnetic compounds only two oxides, whose O vacancies were 0.3 and 0.9 eV too high."}, "notes": ["It is in a supercell of 64 atoms that repeats every 12.2 Å.", "In the compound the chemical potential of As is at most its element's, and wherever it is lower, the vacancy costs less by as much.", "This functional tends to spread electrons that may really be localised, with a distortion and a deep level, and no starting structure was made to localise one.", "Only the neutral defect was calculated, though in a crystal with a gap a charged one may cost less."], "caution": "Some of these results are doubtful; see the notes after them.", "structure": {"cell": {"a": 6.083}, "sites": [["In", "4a", 0, 0, 0], ["As", "4c", 0.25, 0.25, 0.25]], "relaxed_in": "r²SCAN+rVV10", "starting_structure": "a measured one from the Crystallography Open Database"}, "values": {"formation_energy_with_its_atom_put_in_its_element_eV": 2.66, "the_same_with_no_atom_moved_eV": 2.69, "element_as": "grey As (space group R-3m)", "change_of_net_moment_muB": 0.9}, "ground_state": {"method": "r²SCAN+rVV10", "program": "dft", "energy_above_hull_meV_per_atom": 0, "magnetic_order": "none"}, "notes_on_the_results": {"notes": ["Relaxing moves the nearest atoms: 4 In by 0.28 Å inwards on average.", "The crystal's gap in r²SCAN+rVV10 is 0.13 eV, and the vacancy leaves 1.0 electrons in the conduction band or near it. Electrons or holes crowd the band of so small a cell, and an estimate of that, 0.41 eV, has been taken off the energy. Even so, the vacancy's energy can lie 0.5 eV from a lone one's.", "A learned potential (PET-OMat) gave DFT its first guess, and found no other low minimum by pushing the atoms around this vacancy.", "The remaining notes are on the crystal's structure and ground state.", "In r²SCAN+rVV10, a gap as narrow as this crystal's is often half the real one, or less."]}, "run_times": {"this_property": ["The learned potential PET-OMat, relaxations of a supercell with a vacancy (63 atoms, 1 defect position): 28 s on 16 vCPUs (Intel Xeon).", "r²SCAN+rVV10 relaxation in a fixed cell, 3 runs (2×2×2 k-mesh): from 1.9 min (64 atoms, 4 steps) to 7.0 min (63 atoms, spin-polarised, 2 steps) on 16 vCPUs (AMD EPYC), summing to 11 min.", "r²SCAN+rVV10 single point, 4 runs (63 atoms, spin-polarised): from 80 s to 4.3 min (both of those: 2×2×2 k-mesh) on 16 vCPUs, summing to 13 min.", "r²SCAN+rVV10 single point, 2 runs (2 atoms): 3 s (256 k-points) and 4 s (864 k-points) on 4 vCPUs (Intel Xeon).", "Together these used 6.6 vCPU-hours.", "Its runs, timed or not, include those on the perfect crystal, but not any shared ones behind its element's energy."]}}